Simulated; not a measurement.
{"formula": "Tl3Cu2ZnF9", "space_group": "P-3m1", "property": "magnetic ground state among collinear orders", "method": {"name": "r²SCAN", "program": "dft", "known_error": "On oxides and halides that come out as metals without a U in our tests, it told rightly whether a magnet has a net moment or is an antiferromagnet in 25 of 44, and gave moments to 32 of 38 that have no magnetic order. Its competing phases and elements may have used any of our builds. Put on one zero, their energies agreed within 0.13 meV per atom in nine of ten, but about one magnetic run in fifty ended in another state."}, "notes": ["The moments are spins alone, and a site's is that within a sphere whose radius is about 0.4 of its atom's shortest bond.", "A label such as F1 counts that element's sites, in the structure's order.", "The values with spin–orbit coupling rest on a further run, with no atom moved and the spins started along c. All the others leave it out.", "Without a U, r²SCAN can turn an insulating oxide or halide with moments into a metal.", "r²SCAN can give a metal moments that are too large, or that the real one lacks, and can choose the wrong order."], "caution": "Some of these results are doubtful; see the notes after them.", "values": {"magnetic_order": "ferromagnetic", "kind_of_order_is_decided_in_this_method": false, "net_moment_μB_per_formula_unit": 2.0, "magnetisation_T": 0.11, "site_moments_μB": {"Cu": 0.76, "F1": 0.09, "F2": 0.03}, "spin_polarisation_at_fermi_level_percent": -100, "whole_band_gap_of_the_insulating_spin_eV": 4.45, "with_spin_orbit": {"sizes_of_spin_moments_μB": {"Cu": 0.76}, "net_spin_moment_μB_per_formula_unit": 1.99}, "without_it_on_the_same_k_points": {"sizes_of_spin_moments_μB": {"Cu": 0.76}, "net_spin_moment_μB_per_formula_unit": 2.0}, "list_of_orders": [{"order": "parallel spins", "energy_meV_per_magnetic_atom": 0}, {"order": "spins opposed in none of the Cu–Cu pairs at 4.07 Å and all at 5.84 Å", "energy_meV_per_magnetic_atom": 1.7}, {"order": "spins opposed in 1/6 of the Cu–Cu pairs at 4.07 Å and 1/3 at 5.84 Å", "energy_meV_per_magnetic_atom": 18.0}, {"order": "spins opposed in 1/3 of the Cu–Cu pairs at 4.07 Å and 1/3 at 5.84 Å", "energy_meV_per_magnetic_atom": 24}, {"order": "spins opposed in all of the Cu–Cu pairs at 4.07 Å and none at 5.84 Å", "energy_meV_per_magnetic_atom": 141}]}, "structure": {"cell": {"a": 5.8, "c": 7.1}, "sites": [["Tl", "1a", 0, 0, 0], ["Tl", "2d", "1/3", "2/3", 0.336], ["Cu", "2d", "1/3", "2/3", 0.8372], ["Zn", "1b", 0, 0, 0.5], ["F", "3e", 0.5, 0, 0], ["F", "6i", 0.1669, 0.8331, 0.6679]], "relaxed_in": "r²SCAN", "starting_structure": "a calculated one from the Alexandria database"}, "ground_state": {"method": "r²SCAN", "program": "dft", "energy_above_hull_meV_per_atom": 34}, "notes_on_the_results": {"notes": ["By their coarse meshes of k-points, the list's energies can be several meV off.", "The polarisation is averaged over about 0.1 eV, and is negative since it favours the minority spin.", "The magnetic order is undecided, since the lowest states are too close to rank with confidence. One of them has opposed spins and no net moment, and the values are for another. The pairs that F bridges at over 140° are Cu–F–Cu at 4.07 Å (180°).", "This is the lowest state found from ten collinear starts. The list's distances and energies, per Cu, are from rougher runs with fewer k-points, on the structure relaxed from parallel spins. With the full k-points, and relaxed only where that promised a gain, the best other state lies 2.6 meV per Cu higher. The list leaves out further states, from +25 up.", "The Cu ions lie on a symmetry axis and, by a rough count from the net moment, may have their d level partly filled, and no run started from a Jahn–Teller distortion that alternates from ion to ion. So r²SCAN could have missed a gap that needs such a distortion, or an order of the orbitals or charges.", "It is a half-metal, with its gap in the majority spin."]}}